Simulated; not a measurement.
{"title": "As (adatom) + Si (top layer) → As (top layer) + Si (adatom), on Si(001)-2×1, strained by −3.0% in its plane, with its path", "sort": "an adatom's exchange into the top layer", "process": "epitaxy on Si from the vapour, or its doping, pretreatment or contamination", "equation": "As (adatom) + Si (top layer) → As (top layer) + Si (adatom)", "surface": "Si(001)-2×1, strained by −3.0% in its plane: rows of dimers, eight to a cell. It is clean. Before the step it holds one adatom, in the lowest place that was found outside the top layer. The displaced atom ends wherever the lowest path that was found leaves it, which needn't be its own lowest place.", "series": [{"series": "an adatom's exchange into the top layer, as the strain changes (dopant: As; crystal: Si; face: (001)-2×1; cover: none)", "what_changes": "the strain", "here": "strained by −3.0% in its plane"}, {"series": "an adatom's exchange into the top layer, as the dopant changes (crystal: Si; face: (001)-2×1; cover: none; strain: strained by −3.0% in its plane)", "what_changes": "the dopant", "here": "As"}], "method": {"slab": "The slab has 7 atomic layers, and was built, before its strain, at the bulk's r²SCAN+rVV10 lattice constants. Its lowest two layers are held, as is the underside's ending of H. The top's reconstruction and cover were chosen, and weren't tested against others. For this record DFT relaxed all but the 64 held atoms of the slab's 145 (Si₁₁₂AsH₃₂), in a periodic cell of 14.91 by 14.91 Å at 90° (2.22 nm²) that is 22.5 Å high.", "dft": "Plane-wave PAW DFT in our DFT code, with a cutoff of 510 eV (around which the plane waves fade out), the single k-point (0.25, 0.25), Gaussian smearing of 0.02 eV and a dipole correction. Structures were converged on r²SCAN+rVV10's own forces, to 0.03 eV/Å unless a doubt says otherwise, by our optimiser, in which a learned potential only chooses the next point. Each energy is then a single point with a search for lower electronic states, magnetic ones included. The values in HSE06-D3(BJ), rev-vdW-DF2 and RPBE are such single points on r²SCAN+rVV10's structures, and not those methods' own minima or saddles. RPBE has no dispersion term, so can put a state that dispersion binds, as it does a large adsorbed molecule, far too high.", "search": "Paths were searched with the potential PET-MAD (PET-MAD-S 1.6, learned from r²SCAN without spin), with D3(BJ) added. It relaxed 32 chains of images to 8 given ends, and found 32 paths, repeats included. 3 of the lowest paths were then tried in DFT. The record gives one that runs downhill from the gas if there is one, and otherwise the lowest, preferring those without side reactions. Each saddle has a negative curvature in DFT, and was followed down on both sides. A lower path, or another reaction altogether, may exist.", "zero_point_terms": "They are harmonic, from the vibrations of 6 atoms at and around the reacting bonds, with all the others held. Each is for r²SCAN+rVV10's own states, and needn't suit a method whose value is between others. ", "warnings": "The optimiser's points go through the program's interface for dynamics, which can warn of a trajectory's energy whenever the search jumps to an unrelated structure. A real change of electronic state at a given structure shows against its single point, and is then listed as a doubt."}, "known_errors": ["This sort of step hasn't been checked against measurements. Where 17 of our saddles' energies from the gas were set against experiments, mostly for small molecules on silicon and metals, r²SCAN+rVV10 was off by 0.38 eV on average (70% of their mean size), and too low in 16. On the same structures the error was 0.30 eV (55%) in rev-vdW-DF2, 0.28 eV (51%) in RPBE.", "In 94 random steps of this kind, a second search with two to four times the tries found a path more than 0.1 eV lower, or one with no barrier, in 6, where barriers averaged 1.0 eV. Six slower ones hadn't ended, and neither search can find a mechanism that wasn't among its routes.", "On our structures, mostly of non-metals, VASP's single points repeated 133 of r²SCAN+rVV10's barriers to 0.008 eV on average (1% of their mean size), and 159 reaction energies to 0.012 eV (1%). A finer k-mesh moved such values by under 0.01 eV on average (under 1%), and by 0.17 eV at most.", "Energies are electronic ones, extrapolated to no smearing, with no zero-point, thermal or entropy terms and no spin–orbit coupling. They hold for this slab and coverage, and the slab's size wasn't varied for this case."], "doubts": ["Some of these results are doubtful; see the notes after them."], "reacting_bonds": {"site_and_mechanism": "the As adatom takes a top Si atom's place, and pushes it out onto the surface"}, "outcome": "7 saddles were found on the path.", "values": [{"quantity": "barrier", "definition": "The energy of saddle 6 less that of the surface before the step. It's the path's largest rise from a minimum to a later saddle. In RPBE, another of the path's saddles or minima gives a larger value, which is the one given.", "eV": {"r²SCAN+rVV10": 1.13, "HSE06-D3(BJ)": 1.12, "rev-vdW-DF2": 0.94, "RPBE": 1.01}, "agreement": "The slab's 3 methods with dispersion span 0.19 eV, or 17% of r²SCAN+rVV10's value.", "zero_point_term_to_add_eV": {"r²SCAN+rVV10": -0.02}}, {"quantity": "reverse barrier", "definition": "The energy of saddle 6 less that of the path's end. It's the largest such rise on the way back from the path's end. In RPBE, another of the path's saddles or minima gives a larger value, which is the one given.", "eV": {"r²SCAN+rVV10": 1.1, "HSE06-D3(BJ)": 0.92, "rev-vdW-DF2": 0.99, "RPBE": 1.07}, "agreement": "The slab's 3 methods with dispersion span 0.18 eV, or 16% of r²SCAN+rVV10's value.", "zero_point_term_to_add_eV": {"r²SCAN+rVV10": -0.01}}, {"quantity": "reaction energy", "definition": "The energy of the path's end less that of the surface before the step. It's negative where the step releases energy. The product is the minimum in which this path ends, and may not be the lowest.", "eV": {"r²SCAN+rVV10": 0.03, "HSE06-D3(BJ)": 0.2, "rev-vdW-DF2": -0.05, "RPBE": -0.06}, "agreement": "The slab's 3 methods with dispersion disagree on the sign, and span 0.25 eV.", "zero_point_term_to_add_eV": {"r²SCAN+rVV10": -0.01}}, {"quantity": "reaction energy to the lowest product found", "definition": "The same equation's energy, to the lowest product found, which DFT relaxed from a like state that this or another case had reached on the same face. This case's series take this value. In it Si11 is bonded to Si12, Si8 and Si24; As145 is bonded to Si23, Si27 and Si12.", "eV": {"r²SCAN+rVV10": -0.47, "HSE06-D3(BJ)": -0.45, "rev-vdW-DF2": -0.42, "RPBE": -0.39}, "agreement": "The slab's 3 methods with dispersion agree on the sign, and span 0.05 eV, or 11% of r²SCAN+rVV10's value. RPBE, without dispersion, has the same sign as r²SCAN+rVV10."}], "rate_constants": {"about": "log₁₀ of rates in s⁻¹ over one saddle at one site, by harmonic transition-state theory. Each takes its method's energies, and r²SCAN+rVV10's quantum vibrations of the atoms that the zero-point terms cover, with those under 50 cm⁻¹ raised to that. The spread is that of the methods with dispersion. It isn't the whole error, since tunnelling, other paths, anharmonic motion and the other atoms' entropy are left out. None is given where a barrier is too low for the theory, or from a molecule that the method binds by under 3kT. They haven't been checked against measurements, and aren't rates of growth or etching.", "tables": [{"of": "From the surface before the step over saddle 6. In RPBE another saddle or minimum gives a larger rise, so there the step is probably slower.", "rates": [{"celsius": 400, "log10_per_second": {"r²SCAN+rVV10": 4.4, "HSE06-D3(BJ)": 4.5, "rev-vdW-DF2": 5.8, "RPBE": 5.6}, "spread_in_decades": 1.4}, {"celsius": 600, "log10_per_second": {"r²SCAN+rVV10": 6.3, "HSE06-D3(BJ)": 6.4, "rev-vdW-DF2": 7.4, "RPBE": 7.2}, "spread_in_decades": 1.1}, {"celsius": 800, "log10_per_second": {"r²SCAN+rVV10": 7.5, "HSE06-D3(BJ)": 7.6, "rev-vdW-DF2": 8.4, "RPBE": 8.3}, "spread_in_decades": 0.9}, {"celsius": 1000, "log10_per_second": {"r²SCAN+rVV10": 8.4, "HSE06-D3(BJ)": 8.4, "rev-vdW-DF2": 9.1, "RPBE": 9.0}, "spread_in_decades": 0.7}]}, {"of": "Backwards from the path's end over saddle 6. In RPBE another saddle or minimum gives a larger rise, so there the step is probably slower. ", "rates": [{"celsius": 400, "log10_per_second": {"r²SCAN+rVV10": 4.4, "HSE06-D3(BJ)": 5.7, "rev-vdW-DF2": 5.3, "RPBE": 5.0}, "spread_in_decades": 1.3}, {"celsius": 600, "log10_per_second": {"r²SCAN+rVV10": 6.3, "HSE06-D3(BJ)": 7.3, "rev-vdW-DF2": 7.0, "RPBE": 6.7}, "spread_in_decades": 1.0}, {"celsius": 800, "log10_per_second": {"r²SCAN+rVV10": 7.5, "HSE06-D3(BJ)": 8.3, "rev-vdW-DF2": 8.0, "RPBE": 7.8}, "spread_in_decades": 0.8}, {"celsius": 1000, "log10_per_second": {"r²SCAN+rVV10": 8.3, "HSE06-D3(BJ)": 9.0, "rev-vdW-DF2": 8.8, "RPBE": 8.6}, "spread_in_decades": 0.7}]}]}, "notes": ["HSE06-D3(BJ)'s values are less sure, since the program warned of the surface before the step, saddle 1, saddle 2, saddle 3, saddle 4, saddle 5, saddle 6, saddle 7 and the path's end (dispersion reference change)."], "states": {"about": "All of these are r²SCAN+rVV10's, unless a key names another method. An atom's number is its place in the cell, and a bonded neighbour is any atom within about 1.3 times the sum of the covalent radii, which at a saddle can be a mere contact. Energies count from the surface before the step, with any arriving gas far away. An imaginary wavenumber is from DFT's curvature along a direction that the optimiser's model gave, so its size is a lower limit. Bader's charges are left out where their basins were doubtful, and on a slab with covalent bonds between like atoms, where their signs can mislead. Löwdin's are on another scale, and are too positive by the electrons that their orbitals miss, as their mean shows. Atoms' moments are Hirshfeld's. A slab's gap and edges are those of the whole thin slab at its k-points, surface states and underside included, so they aren't the material's own. Those points omit Γ, so they can overstate even the slab's gap, and serve only to compare states. The dipole is the whole cell's, and is positive where its positive end is on top.", "in_order": [{"state": "the surface before the step", "is": "a minimum", "energy_eV": 0.0, "bonded_neighbours_Å": {"Si6": "Si5 2.37, Si18 2.37, Si22 2.45, As145 2.40", "As145": "Si10 2.38, Si22 2.39, Si6 2.40"}, "loewdin_charges_e": {"Si6": 0.21, "As145": -0.01, "mean of all atoms": 0.04}, "moments_muB": {"cell": 1.0, "Si9": 0.55}, "gap_eV": {"r²SCAN+rVV10": 0.74, "HSE06-D3(BJ)": 1.1}, "band_edges_from_the_vacuum_eV": {"r²SCAN+rVV10": {"highest_filled": -5.27, "lowest_empty": -4.53}, "HSE06-D3(BJ)": {"highest_filled": -5.43, "lowest_empty": -4.33}}, "dipole_e_Å": -0.23}, {"state": "the path's start", "is": "a minimum", "energy_eV": 0.0}, {"state": "saddle 1", "is": "a saddle", "energy_eV": 1.08, "imaginary_wavenumber_per_cm": 69, "bonded_neighbours_Å": {"Si6": "As145 2.25, Si5 2.30, Si18 2.40, Si22 2.72", "As145": "Si6 2.25, Si22 2.44, Si18 2.84"}, "loewdin_charges_e": {"Si6": 0.29, "As145": -0.02, "mean of all atoms": 0.04}, "moments_muB": {"cell": 1.0, "As145": 0.31, "Si6": 0.14}, "gap_eV": {"r²SCAN+rVV10": 0.42, "HSE06-D3(BJ)": 0.73}, "dipole_e_Å": -0.27, "other_bonds_since_the_reactants": "Si18–As145 formed, and Si10–As145 parted"}, {"state": "intermediate 1", "is": "a minimum", "energy_eV": 0.81, "other_bonds_since_the_reactants": "Si6–Si17 and Si18–As145 formed, and Si6–Si18, Si6–Si22 and Si10–As145 parted"}, {"state": "saddle 2", "is": "a saddle", "energy_eV": 1.09, "imaginary_wavenumber_per_cm": 104, "bonded_neighbours_Å": {"Si6": "As145 2.26, Si5 2.28, Si18 2.56, Si22 2.58", "As145": "Si6 2.26, Si22 2.51, Si18 2.52"}, "loewdin_charges_e": {"Si6": 0.25, "As145": 0.0, "mean of all atoms": 0.04}, "moments_muB": {"cell": -1.0, "Si6": -0.24, "As145": -0.18}, "gap_eV": {"r²SCAN+rVV10": 0.32, "HSE06-D3(BJ)": 0.59}, "dipole_e_Å": -0.24, "other_bonds_since_the_reactants": "Si18–As145 formed, and Si10–As145 parted"}, {"state": "intermediate 2", "is": "a minimum", "energy_eV": 0.81, "other_bonds_since_the_reactants": "Si6–Si21 and Si18–As145 formed, and Si6–Si18, Si6–Si22 and Si10–As145 parted"}, {"state": "saddle 3", "is": "a saddle", "energy_eV": 0.82, "imaginary_wavenumber_per_cm": 52, "bonded_neighbours_Å": {"Si6": "Si5 2.29, Si22 2.76, Si21 2.86, As145 2.30", "As145": "Si6 2.30, Si18 2.40, Si22 2.43"}, "loewdin_charges_e": {"Si6": 0.28, "As145": -0.06, "mean of all atoms": 0.04}, "moments_muB": {"cell": 1.0, "Si6": 0.39}, "gap_eV": {"r²SCAN+rVV10": 0.6, "HSE06-D3(BJ)": 0.89}, "dipole_e_Å": -0.23, "other_bonds_since_the_reactants": "Si18–As145 formed, and Si6–Si18 and Si10–As145 parted"}, {"state": "intermediate 3", "is": "a minimum", "energy_eV": 0.77, "other_bonds_since_the_reactants": "Si6–Si10, Si9–Si41 and Si18–As145 formed, and Si6–Si18 and Si10–As145 parted"}, {"state": "saddle 4", "is": "a saddle", "energy_eV": 0.87, "imaginary_wavenumber_per_cm": 193, "bonded_neighbours_Å": {"Si6": "As145 2.32, Si5 2.37, Si10 2.46, Si22 2.61", "As145": "Si6 2.32, Si18 2.40, Si22 2.44"}, "loewdin_charges_e": {"Si6": 0.28, "As145": -0.07, "mean of all atoms": 0.04}, "moments_muB": {"cell": 1.0, "Si9": 0.3, "Si6": 0.12}, "gap_eV": {"r²SCAN+rVV10": 0.29, "HSE06-D3(BJ)": 0.54}, "dipole_e_Å": -0.21, "other_bonds_since_the_reactants": "Si6–Si10 and Si18–As145 formed, and Si6–Si18 and Si10–As145 parted"}, {"state": "intermediate 4", "is": "a minimum", "energy_eV": 0.8, "other_bonds_since_the_reactants": "Si6–Si10 and Si18–As145 formed, and Si6–Si18 and Si10–As145 parted"}, {"state": "saddle 5", "is": "a saddle", "energy_eV": 1.04, "imaginary_wavenumber_per_cm": 70, "bonded_neighbours_Å": {"Si6": "Si5 2.32, Si10 2.54, Si22 2.86, As145 2.42", "As145": "Si18 2.38, Si22 2.38, Si6 2.42"}, "loewdin_charges_e": {"Si6": 0.09, "As145": -0.09, "mean of all atoms": 0.04}, "moments_muB": {"cell": 1.0, "Si9": 0.52, "Si5": 0.23}, "gap_eV": {"r²SCAN+rVV10": 0.5, "HSE06-D3(BJ)": 0.81}, "dipole_e_Å": -0.23, "other_bonds_since_the_reactants": "Si6–Si10 and Si18–As145 formed, and Si6–Si18 and Si10–As145 parted"}, {"state": "intermediate 5", "is": "a minimum", "energy_eV": 1.02, "other_bonds_since_the_reactants": "Si6–Si10 and Si18–As145 formed, and Si6–Si18, Si6–Si22 and Si10–As145 parted"}, {"state": "saddle 6", "is": "a saddle", "energy_eV": 1.13, "imaginary_wavenumber_per_cm": 81, "bonded_neighbours_Å": {"Si6": "Si5 2.40, Si10 2.68, As145 2.51", "As145": "Si22 2.35, Si18 2.37, Si6 2.51"}, "loewdin_charges_e": {"Si6": 0.09, "As145": -0.08, "mean of all atoms": 0.04}, "moments_muB": {"cell": 1.0, "Si9": 0.54}, "gap_eV": {"r²SCAN+rVV10": 0.54, "HSE06-D3(BJ)": 0.9}, "dipole_e_Å": -0.23, "other_bonds_since_the_reactants": "Si6–Si10 and Si18–As145 formed, and Si6–Si18, Si6–Si22 and Si10–As145 parted"}, {"state": "intermediate 6", "is": "a minimum", "energy_eV": 0.91, "other_bonds_since_the_reactants": "Si5–As145, Si6–Si10 and Si18–As145 formed, and Si6–Si18, Si6–Si22 and Si10–As145 parted"}, {"state": "saddle 7", "is": "a saddle", "energy_eV": 0.93, "imaginary_wavenumber_per_cm": 89, "bonded_neighbours_Å": {"Si6": "As145 2.49, Si5 2.52, Si10 2.62", "As145": "Si22 2.35, Si18 2.42, Si6 2.49, Si5 2.52"}, "loewdin_charges_e": {"Si6": 0.23, "As145": -0.05, "mean of all atoms": 0.04}, "moments_muB": {"cell": 1.0, "Si9": 0.52}, "gap_eV": {"r²SCAN+rVV10": 0.53, "HSE06-D3(BJ)": 0.86}, "dipole_e_Å": -0.17, "other_bonds_since_the_reactants": "Si5–As145, Si6–Si10 and Si18–As145 formed, and Si6–Si18, Si6–Si22 and Si10–As145 parted"}, {"state": "the path's end", "is": "a minimum", "energy_eV": 0.03, "bonded_neighbours_Å": {"Si6": "Si9 2.29, Si10 2.38, Si5 2.62", "As145": "Si22 2.36, Si18 2.37, Si5 2.44"}, "loewdin_charges_e": {"Si6": 0.16, "As145": -0.09, "mean of all atoms": 0.04}, "moments_muB": {"cell": 1.0, "Si5": 0.32, "Si10": 0.14}, "gap_eV": {"r²SCAN+rVV10": 0.48, "HSE06-D3(BJ)": 0.72}, "dipole_e_Å": -0.2, "other_bonds_since_the_reactants": "Si5–As145, Si6–Si9, Si6–Si10 and Si18–As145 formed, and Si6–Si18, Si6–Si22, Si6–As145 and Si10–As145 parted"}]}, "structures": {"about": "Positions in Å of the reacting groups and the atoms that hold them, with the vacuum along +z. The slab is periodic in its plane, so two bonded atoms may be printed a cell apart. The minima and saddles are r²SCAN+rVV10's.", "the path's start": "Si5 0.39 3.72 15.55; Si6 2.70 3.84 15.05; Si9 0.51 7.43 15.08; Si10 2.84 7.34 15.09; Si18 3.61 1.88 14.06; Si21 -0.01 5.45 14.00; Si22 3.71 5.60 13.69; As145 4.05 5.54 16.05", "saddle 1": "Si5 0.15 3.74 15.55; Si6 2.41 3.56 15.15; Si9 1.00 7.47 14.72; Si10 3.19 7.45 15.51; Si18 3.58 1.81 14.02; Si21 0.06 5.50 13.96; Si22 3.71 5.67 14.04; As145 4.58 3.98 15.56", "saddle 2": "Si5 0.05 3.73 15.54; Si6 2.30 3.71 15.18; Si9 0.99 7.44 14.73; Si10 3.19 7.41 15.50; Si18 3.67 1.86 14.06; Si21 0.02 5.49 13.95; Si22 3.67 5.60 14.06; As145 4.54 3.74 15.50", "saddle 3": "Si5 -0.22 3.79 15.54; Si6 1.94 4.49 15.76; Si9 0.95 7.48 14.68; Si10 3.12 7.32 15.48; Si18 3.67 1.80 13.97; Si21 0.01 5.51 13.92; Si22 3.66 5.62 13.92; As145 4.07 3.71 15.37", "saddle 4": "Si5 0.08 4.00 15.60; Si6 2.30 4.78 15.87; Si9 0.68 7.54 14.80; Si10 2.88 7.11 15.36; Si18 3.69 1.78 13.98; Si21 -0.02 5.57 13.87; Si22 3.65 5.51 13.77; As145 4.27 3.71 15.29", "saddle 5": "Si5 0.66 4.03 15.16; Si6 2.47 4.88 16.33; Si9 0.46 7.55 15.04; Si10 2.74 7.09 15.12; Si18 3.70 1.81 14.00; Si21 -0.10 5.69 13.83; Si22 3.66 5.39 13.78; As145 4.32 3.69 15.32", "saddle 6": "Si5 0.87 4.01 15.18; Si6 2.39 4.92 16.80; Si9 0.56 7.51 15.01; Si10 2.86 7.09 15.31; Si18 3.65 1.78 13.98; Si21 0.02 5.65 13.81; Si22 3.66 5.52 13.75; As145 3.98 3.75 15.26", "saddle 7": "Si5 0.73 3.91 15.32; Si6 2.21 5.23 16.87; Si9 0.68 7.45 15.04; Si10 3.04 7.24 15.40; Si18 3.61 1.70 13.96; Si21 0.09 5.60 13.83; Si22 3.60 5.65 13.76; As145 3.24 3.78 15.13", "the path's end": "Si5 0.95 3.97 15.28; Si6 1.42 6.16 16.63; Si9 0.50 7.51 15.02; Si10 3.05 7.24 15.29; Si18 3.63 1.78 13.94; Si21 0.10 5.62 13.79; Si22 3.68 5.49 13.88; As145 3.37 3.67 15.35"}, "notes_on_the_results": {"doubts": ["In at least one state a bare dimer is flat, with opposed spins, where the clean face's are buckled. ", "The program warned of the lowest product in HSE06-D3(BJ) (dispersion reference change)."]}, "run_times": ["relaxations with the learned potential PET-MAD and D3(BJ), 5 runs (145 atoms): 56 to 281 s each on 8 vCPUs (AMD EPYC).", "r²SCAN+rVV10 relaxation in our DFT code, with the learned potential PET-MAD choosing the steps, 7 runs (145 atoms): 152 to 331 s each on 16 vCPUs (AMD EPYC).", "r²SCAN+rVV10 single point in our DFT code, with a search for lower electronic states, 22 runs (145 atoms): 122 to 386 s each on 16 vCPUs (AMD EPYC, Intel Xeon).", "search for the step's paths with the learned potential PET-MAD and D3(BJ) (145 atoms): 3,728 s on 16 vCPUs (Intel Xeon).", "r²SCAN+rVV10 search for saddles and their ends in our DFT code, with the learned potential PET-MAD choosing the steps (145 atoms): 18,237 s on 16 vCPUs (AMD EPYC).", "rev-vdW-DF2 single point in our DFT code, with a search for lower electronic states, 2 runs (145 atoms): 120 to 121 s each on 16 vCPUs (AMD EPYC).", "RPBE single point in our DFT code, with a search for lower electronic states, 2 runs (145 atoms): 83 to 89 s each on 16 vCPUs (AMD EPYC).", "HSE06-D3(BJ) single point in our DFT code, with a search for lower electronic states (145 atoms): 958 s on 16 vCPUs (AMD EPYC 9755).", "HSE06-D3(BJ) single point in our DFT code, with a search for lower electronic states (145 atoms): 25 s on one H200.", "rev-vdW-DF2 single points on 8 structures in our DFT code, with a search for lower electronic states (145 atoms): 998 s on 16 vCPUs (AMD EPYC).", "RPBE single points on 8 structures in our DFT code, with a search for lower electronic states (145 atoms): 830 s on 16 vCPUs (AMD EPYC).", "HSE06-D3(BJ) single points on 8 structures in our DFT code, with a search for lower electronic states (145 atoms): 170 s on one H200.", "r²SCAN+rVV10 force constants by finite differences in our DFT code, 9 runs (145 atoms): 968 to 1,517 s each on 16 vCPUs (AMD EPYC, Intel Xeon)."]}